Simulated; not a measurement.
{"reaction": "ReF4 → ReF3 + F", "what": "Loss of F from rhenium tetrafluoride as a radical, in the gas", "about": "Each species is calculated as one uncharged molecule in vacuum, in its lowest form found, whatever its form in a real solid, liquid or vapour. Molecules are chosen to fill series, and some have never been made.", "series": ["Loss of F from MF4 as a radical, in the gas", "Loss of X from ReX4 as a radical, in the gas", "Loss of F from ReFₙ as a radical, in the gas"], "method": {"program": "The DFT code, in Gaussian basis sets, with all electrons and scalar relativity (X2C).", "structures": "Shapes, conformers and spins were searched with the learned potential OrbMol-v2. The lowest few of each spin were then relaxed in PBE0-D3(BJ), which also gave the harmonic vibrations. That used x2c-TZVPPall on C and H, and the energies' basis on other atoms.", "energies": "Single points on those structures, each with a search for lower electronic states, in x2c-TZVPPall (quadruple zeta from K on) with added diffuse functions, and with no counterpoise correction. Open shells are unrestricted, and so is a singlet where that lowers it. Each species has the spin that is lowest in ωB97M-V, which is the main method. ωB97M(2) is a double hybrid. Its second-order term can fail badly for a partly filled d shell, above all in the first row.", "CCSD(T)": "On restricted Hartree–Fock orbitals, in x2c-TZVPPall, plus MP2's change on going to x2c-QZVPPall with added diffuse functions. Hf to Hg instead have cc-pwCVTZ-PP and cc-pwCVQZ-PP, with core potentials. The valence is correlated, with any shells just under it, and the rest is frozen. It isn't extrapolated to a complete basis.", "thermal_terms": "An ideal gas at 1 bar, of rigid rotors with PBE0-D3(BJ)'s unscaled harmonic vibrations. The entropy of modes under about 100 cm⁻¹ is damped by Grimme's formula. Only one conformer counts, so entropies and free energies of floppy molecules are rough. All the methods share these terms, and the spin–orbit shift.", "charges_and_bond_orders": "Intrinsic charges and spin populations come from the DFT code's own form of intrinsic atomic orbitals, and bond orders are Wiberg–Mayer indices in similar orbitals.", "spin_orbit_coupling": "Its shift is that of self-consistent two-component PBE0, in a triple-zeta basis with spin–orbit core potentials on heavy atoms. A light degenerate radical has its first-order lowering instead, and a free F, Cl or Br atom has its hydride's shift plus that lowering (an atom's from the DFT code's built-in PBE atom)."}, "check_against_measurements": "On 30 measured transition metals' bond enthalpies (nearly all to F, Cl or methyl, and none of them to Zr or Hf), ωB97M-V is off by a mean of 18 kJ/mol (4.8%), and passes the marks that were set beforehand. Its changes between like molecules are 23% off, and 47 of the 49 clear ones have the right sign. The other methods' mean errors are PBE0-D3(BJ) 3.7%, r²SCAN-D4 6.2%, ωB97M(2) 5.3%, CCSD(T) 3.8% on 25. CCSD(T)'s leaves out 1 case with a free Cu atom or opposed spins, withheld by a rule made after this check showed that such values can be far off.", "check_of_the_search": "Of 139 random reactions that were searched again, with 2.5 times the effort and other random starts, 0 of 263 species and 2 of 32 saddles came out over 4 kJ/mol lower. The largest fall in a barrier was 41 kJ/mol (13%). The reaction enthalpies moved by a mean of 0.1 kJ/mol (0.04%). That leaves out 1 whose repeat hadn't ended.", "products_less_reactants": {"enthalpy_at_298_K_kJ_per_mol": {"ωB97M-V": 448.0, "PBE0-D3(BJ)": 456.9, "r²SCAN-D4": 476.9, "ωB97M(2)": 450.2, "CCSD(T)": 448.0}, "agreement": "The 5 values agree on its sign. They span 29 kJ/mol, or 6% of ωB97M-V's.", "its_parts_kJ_per_mol": {"ωB97M-V electronic energy": 450.0, "spin–orbit shift": 0.8, "PBE0-D3(BJ) zero-point energy": -6.1, "heating to 298 K": 3.3}, "PBE0-D3(BJ)_entropy_at_298_K_J_per_mol_K": 135, "ωB97M-V_Gibbs_energy_at_1_bar_kJ_per_mol": {"298 K": 408, "500 K": 380, "700 K": 353}, "D3(BJ)_dispersion's_part_of_PBE0's_value_kJ_per_mol": 2.0}, "the_broken_bond_in_PBE0-D3(BJ)": {"ligand": "F", "distances_Å": {"Re–F": 1.85}, "bond_order": 0.77, "relaxed_force_constant_N_per_m": 489, "ligand's_intrinsic_charge_e": -0.48, "ligand's_Bader_charge_e": -0.62, "electronic_energy_to_part_the_unrelaxed_fragments_kJ_per_mol": 551, "their_relaxation_afterwards_kJ_per_mol": {"the rest": -92, "the ligand": 0}}, "ceilings_on_the_rate": {"method": "A rough ceiling, as no path was searched: the equilibrium constant, times the rate at which the two products would rejoin if every collision of hard spheres 5 Å across did so, and at most kT/h. A barrier to rejoining, a change of spin or the need to line up makes the real rate lower, perhaps by powers of ten. It's the forward rate alone, in the high-pressure limit, so a small molecule at a reactor's pressure can be far slower, and a surface far faster. The rates aren't checked against measurements, and an error of 10 kJ/mol changes one 8-fold at 300 °C. The methods share their entropies, whose error can be tenfold too, and isn't in the spread.", "200 °C": {"log10_of_the_rate_per_s": {"ωB97M-V": -32.4, "PBE0-D3(BJ)": -33.4, "r²SCAN-D4": -35.6, "ωB97M(2)": -32.7, "CCSD(T)": -32.4}, "spread_across_methods_in_powers_of_ten": 3.2, "in_ωB97M-V": {"set_by": "the products' parting", "ΔH_kJ_per_mol": 448, "log10_of_the_prefactor_of_exp(−ΔH/RT)_per_s": 17.1}}, "300 °C": {"log10_of_the_rate_per_s": {"ωB97M-V": -23.8, "PBE0-D3(BJ)": -24.6, "r²SCAN-D4": -26.4, "ωB97M(2)": -24.0, "CCSD(T)": -23.8}, "spread_across_methods_in_powers_of_ten": 2.6, "in_ωB97M-V": {"set_by": "the products' parting", "ΔH_kJ_per_mol": 448, "log10_of_the_prefactor_of_exp(−ΔH/RT)_per_s": 17.0}}, "400 °C": {"log10_of_the_rate_per_s": {"ωB97M-V": -17.8, "PBE0-D3(BJ)": -18.5, "r²SCAN-D4": -20.0, "ωB97M(2)": -17.9, "CCSD(T)": -17.8}, "spread_across_methods_in_powers_of_ten": 2.2, "in_ωB97M-V": {"set_by": "the products' parting", "ΔH_kJ_per_mol": 448, "log10_of_the_prefactor_of_exp(−ΔH/RT)_per_s": 17.0}}}, "species": [{"species": "ReF4", "name": "rhenium tetrafluoride", "formula": "F4Re", "spin": "quartet", "⟨S²⟩_in_ωB97M-V": 3.757, "spins_tried": ["doublet", "quartet"], "electronic_energies_of_other_low_spins_over_this_one_kJ_per_mol": {"broken-symmetry doublet (a mixture of spins, with ⟨S²⟩ = 1.06 in ωB97M-V)": {"ωB97M-V": 22.4, "PBE0-D3(BJ)": 34.2, "r²SCAN-D4": 15.0, "ωB97M(2)": 18.5}}, "starts_relaxed": {"by the learned potential": 34, "by DFT, until clearly higher": 11}, "in_PBE0-D3(BJ)": {"bonds_to_the_centre": [{"ligand": "F", "count": 4, "distances_Å": {"Re–F": 1.85}, "bond_order": 0.77, "relaxed_force_constant_N_per_m": 489, "ligand's_intrinsic_charge_e": -0.48}], "angles_degrees": {"F–Re–F": [90, 180]}, "centre's_charge_e": {"intrinsic": 1.91, "Bader": 2.46}, "centre's_intrinsic_spin_population": 2.71, "dipole_moment_D": 0.01, "highest_filled_level_eV": -8.57, "orbital_gap_eV": 3.92, "zero_point_energy_kJ_per_mol": 22.6, "entropy_at_298_K_J_per_mol_K": 336, "strongest_harmonic_infrared_bands_[cm⁻¹,km/mol]": [[192, 55], [694, 528]], "atoms_Å": "Re 0.000 0.000 0.000; F 1.492 -1.090 -0.096; F 0.334 0.604 -1.716; F -1.492 1.089 0.091; F -0.332 -0.606 1.716"}}, {"species": "ReF3", "name": "rhenium trifluoride", "formula": "F3Re", "spin": "triplet", "⟨S²⟩_in_ωB97M-V": 2.006, "spins_tried": ["singlet", "triplet", "quintet"], "electronic_energies_of_other_low_spins_over_this_one_kJ_per_mol": {"quintet": {"ωB97M-V": 25.5, "PBE0-D3(BJ)": 9.2, "r²SCAN-D4": 17.3, "ωB97M(2)": 25.1}, "broken-symmetry singlet (a mixture of spins, with ⟨S²⟩ = 1.02 in ωB97M-V)": {"ωB97M-V": 38.3, "PBE0-D3(BJ)": 37.0, "r²SCAN-D4": 29.6, "ωB97M(2)": 36.5}}, "starts_relaxed": {"by the learned potential": 54, "by DFT, until clearly higher": 15}, "in_PBE0-D3(BJ)": {"bonds_to_the_centre": [{"ligand": "F", "count": 3, "distances_Å": {"Re–F": 1.811}, "bond_order": 0.88, "relaxed_force_constant_N_per_m": 544, "ligand's_intrinsic_charge_e": -0.44}], "angles_degrees": {"F–Re–F": [120]}, "centre's_charge_e": {"intrinsic": 1.31, "Bader": 1.81}, "centre's_intrinsic_spin_population": 1.83, "dipole_moment_D": 0.0, "highest_filled_level_eV": -6.45, "orbital_gap_eV": 3.82, "zero_point_energy_kJ_per_mol": 16.5, "entropy_at_298_K_J_per_mol_K": 312, "strongest_harmonic_infrared_bands_[cm⁻¹,km/mol]": [[178, 6], [742, 279]], "atoms_Å": "Re 0.000 0.000 0.000; F -0.417 0.870 -1.532; F -1.220 -0.122 1.333; F 1.637 -0.748 0.200"}}, {"species": "F", "name": "fluorine atom", "formula": "F", "smiles": "[F]", "spin": "doublet", "⟨S²⟩_in_ωB97M-V": 0.752}], "run_times": ["search over shapes, conformers and spins, with the learned potential OrbMol-v2, 2 runs (4 to 5 atoms): 26 to 27 s each on 4 vCPUs (AMD EPYC).", "PBE0-D3(BJ) relaxations and vibrations, in the DFT code, 3 runs (1 to 5 atoms): 4 to 4,092 s each on 4 vCPUs (AMD EPYC).", "single points in four functionals, with PBE0's charges and bond orders, in the DFT code, 6 runs (1 to 5 atoms): 3 to 371 s each on 4 vCPUs (AMD EPYC).", "PBE0 single points without and with spin–orbit coupling, in the DFT code, 3 runs (2 to 5 atoms): 3 to 59 s each on 4 vCPUs (AMD EPYC).", "CCSD(T) in a triple-zeta basis, and MP2 in a quadruple-zeta one, in the DFT code, 2 runs (4 to 5 atoms): 208 to 324 s each on 8 vCPUs (AMD EPYC).", "CCSD(T) in a triple-zeta basis, and MP2 in a quadruple-zeta one, in the DFT code (1 atoms): 4 s on 4 vCPUs (AMD EPYC).", "PBE0-D3(BJ) single points of the two unrelaxed fragments, in the DFT code (4 atoms): 27 s on 4 vCPUs (AMD EPYC)."]}